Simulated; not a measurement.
{"material": "amorphous SiO₂/largely crystalline HfO₂ with an oxide layer of 75% Te and 25% Dy", "family": "dipole layers between amorphous silica and largely crystalline hafnia", "design": {"dopant": "Te", "codopant": "Dy", "share": 25}, "added_cations_1e14_per_cm2": {"Dy": 1.81, "Te": 5.44}, "method": "Learned potentials made this structure. NEP89 quenched the two films, and PET-MAD relaxed them, and then, with every mass set to 25 u, melted the middle of the stack at 5000 K, held it at 3200 K for 4.5 ps, cooled it to 1400 K in 9 ps and then to 100 K, and relaxed it. r²SCAN in our DFT code at 500 eV (PAW, Γ point, dipole correction) then relaxed it for up to 12 steps, towards 0.12 eV/Å. Atoms tagged 0 stayed where the potentials put them, and those tagged 2 moved as one body. The undoped stacks' and crystalline oxides' values were calculated beforehand in our DFT code, with the same PAW files. A threshold shift is the vacuum step of a blank, which is the same stack with a layer of HfO₂, less this stack's. The learned potential is poor for open 4f shells, so it melted Y in place of Dy, and only the DFT relaxation tells the two apart. There Dy is trivalent, with its 4f electrons held in the core, so their levels are left out of the gap.", "check_against_measurements": "This method missed its check: for six elements, differences between mean shifts were 0.32 V off, where 0.25 was allowed and predicting no change gives 0.44. That supports a large change's direction, and not its size. The other quantities are unchecked. Measured with Dy alone, in other stacks: about −0.25 V from a 1 nm cap, of which an unknown share reached the interface (Van Elshocht et al., Journal of Vacuum Science and Technology B 27, 209, 2009). No measured shift was compared for Te.", "limits": "There is no silicon channel, gate metal or fixed charge, and the layer was put at the interface by hand. The potentials have no explicit long-range electrostatics. PET-MAD's energies favour large dipoles more than r²SCAN's do, so it probably exaggerates differences between layers. The slab's free faces can set its gap. The melt's height is fixed by an assumed volume for each oxide, which the added thickness mostly repeats.", "note": "This is one small glass. Its step scatters from glass to glass by 0.6 to 1.2 V, depending on the layer, so only the mean of many is a prediction. A state's shares are as our DFT code divides it among the atoms, and another division would give other shares.", "caution": "Some of these results are doubtful; see the notes after them.", "zero_of_the_shifts": "The blank only adds HfO₂ to HfO₂, which should shift nothing, yet its vacuum step lies 0.26 ± 0.05 V from that of the stack with no layer, for an unknown cause. So the zero of these shifts is unsure by about that much, and those from the blank were mostly more negative than the measured ones.", "threshold_shift_of_all_cells_V": {"mean": -0.775, "standard_error": 0.076, "cells": 127, "mean_from_the_stack_with_no_layer": -0.503}, "r2SCAN": {"vacuum_step_hafnia_less_silica_eV": -1.06, "slab_gap_eV": 3.551, "highest_filled_state_shares": {"Si": 0.0, "O": 0.94, "Hf": 0.06, "Dy": 0.0, "Te": 0.01}, "lowest_empty_state_shares": {"Si": 0.0, "O": 0.41, "Hf": 0.09, "Dy": 0.01, "Te": 0.48}, "threshold_shift_V": -0.915, "largest_force_left_eV_per_angstrom": 0.088, "dopants": {"Dy": {"effective_coordination_number": 6.08, "oxygen_bond_angstrom": 2.32, "share_of_its_oxygens_on_Si": 0.25, "share_of_its_oxygens_on_Hf": 0.58}, "Te": {"effective_coordination_number": 3.21, "oxygen_bond_angstrom": 1.926, "share_of_its_oxygens_on_Si": 0.33, "share_of_its_oxygens_on_Hf": 0.5}}, "Si_O_Si_bridges": 42, "oxygens_on_one_Si": 12, "O_O_bonds": 0}, "structure_from_the_learned_potentials": {"cell_angstrom": [10.5, 10.5, 30.0], "elements": "Si Si O O O Si O Si Si O O Si O O Si O O O O O O Si O O Si Si Si Si O O O Si O O O O Si O Si O O O O O Si O O O Si O O Si O Si O O Si O O O Si O Si O O O O O Si O Si O O O O Hf O Hf O Hf O O Hf O Hf Hf O O Hf O O O Hf O Hf O Hf O O O Hf O Hf O Hf Hf O Hf O O O O O O O O O O O O Hf O O O O Hf Hf O O Hf O O O Hf Hf Hf O Hf O O Hf O O O Dy Te O O O O O O O Te O O Te Dy O O O O Te O Te O Te", "tags": "01101100010001111011011010111101100111011111110010010011101000001100010021211111222212222112121221111122111221211121212122121212122221222111221111111111111111111111111", "positions_angstrom": [[5.265, 9.789, 6.29], [7.469, 5.826, 9.312], [2.478, 3.429, 17.252], [4.364, 3.748, 6.695], [10.101, 2.786, 10.861], [4.859, 3.138, 14.126], [2.082, 4.79, 7.345], [4.171, 7.804, 8.303], [0.012, 1.104, 7.017], [3.796, 8.305, 9.823], [4.382, 6.175, 8.022], [0.307, 8.926, 6.025], [2.952, 1.602, 7.5], [1.07, 1.092, 12.266], [9.8, 8.17, 11.343], [2.247, 3.258, 11.895], [6.443, 0.868, 16.267], [5.263, 8.869, 7.667], [4.37, 4.266, 13.048], [10.157, 9.494, 12.164], [6.665, 4.502, 8.815], [3.438, 4.348, 11.733], [1.825, 2.93, 9.226], [0.81, 10.486, 6.128], [1.066, 10.064, 12.799], [8.231, 9.89, 6.262], [1.2, 6.201, 12.051], [0.394, 6.218, 15.158], [5.583, 1.969, 13.24], [2.316, 9.342, 11.953], [0.596, 0.721, 8.515], [8.928, 3.293, 13.788], [2.754, 5.832, 11.767], [3.448, 6.298, 5.654], [4.139, 8.991, 5.364], [8.739, 7.318, 12.246], [3.289, 9.618, 10.717], [6.603, 2.789, 10.929], [2.056, 1.378, 8.833], [5.817, 3.878, 15.162], [9.198, 8.402, 9.852], [0.735, 7.484, 16.065], [8.496, 5.117, 10.403], [7.17, 0.294, 11.714], [9.895, 4.326, 10.356], [4.706, 10.188, 11.288], [1.498, 8.148, 5.234], [10.365, 4.466, 8.821], [0.741, 2.631, 12.055], [6.758, 9.815, 5.603], [2.825, 8.132, 7.445], [5.745, 3.488, 9.738], [8.307, 6.558, 8.114], [2.994, 7.885, 5.837], [6.581, 6.902, 10.084], [2.762, 0.355, 9.824], [6.831, 1.806, 12.214], [8.932, 0.849, 6.654], [0.711, 7.411, 11.116], [9.318, 9.075, 5.336], [3.603, 5.219, 6.915], [0.397, 2.699, 6.906], [4.455, 2.186, 7.301], [5.073, 0.924, 6.464], [4.406, 4.153, 10.426], [0.337, 4.986, 11.467], [5.297, 2.321, 8.7], [10.45, 8.149, 7.443], [1.056, 3.74, 8.015], [8.217, 4.697, 13.364], [9.045, 8.014, 8.273], [8.076, 9.159, 7.695], [2.228, 5.663, 24.706], [4.321, 5.137, 18.658], [9.224, 5.663, 24.703], [3.93, 9.297, 20.0], [2.547, 10.192, 18.752], [4.14, 5.778, 20.628], [8.434, 5.834, 19.192], [7.532, 10.48, 20.434], [9.217, 2.853, 24.762], [2.223, 0.412, 24.712], [0.475, 1.704, 24.34], [0.479, 0.451, 22.757], [6.562, 5.147, 18.712], [9.23, 9.542, 23.243], [9.229, 0.414, 24.714], [0.474, 3.177, 22.954], [3.976, 6.953, 24.338], [6.627, 3.286, 18.133], [8.195, 9.154, 16.363], [5.725, 8.102, 24.766], [8.086, 7.228, 20.619], [5.721, 0.412, 24.699], [5.759, 1.548, 18.161], [7.484, 0.445, 22.756], [2.227, 4.29, 23.235], [3.8, 10.289, 15.927], [2.321, 4.795, 21.084], [2.301, 1.934, 20.889], [1.939, 1.705, 18.772], [1.362, 1.25, 16.794], [9.221, 4.288, 23.237], [7.462, 5.699, 22.756], [0.504, 9.208, 20.047], [4.255, 2.232, 20.965], [1.19, 9.932, 14.367], [5.719, 4.292, 23.239], [2.228, 2.855, 24.763], [0.619, 3.269, 19.376], [2.226, 8.105, 24.764], [0.153, 8.883, 18.154], [2.219, 9.421, 21.156], [3.956, 2.16, 18.915], [7.48, 8.423, 22.954], [8.648, 1.561, 20.845], [5.721, 5.66, 24.717], [10.25, 7.144, 20.382], [3.964, 0.443, 22.751], [1.508, 5.792, 18.495], [5.727, 9.534, 23.235], [5.718, 2.853, 24.763], [3.474, 7.461, 19.907], [3.977, 8.419, 22.946], [9.572, 4.15, 21.178], [3.971, 1.703, 24.332], [0.508, 5.236, 20.281], [3.973, 3.167, 22.938], [5.246, 3.991, 21.033], [7.475, 6.952, 24.34], [0.479, 8.423, 22.944], [0.48, 5.7, 22.751], [7.468, 3.173, 22.944], [10.447, 2.178, 20.979], [0.479, 6.956, 24.334], [2.228, 9.541, 23.237], [3.98, 5.696, 22.754], [7.463, 5.035, 15.373], [6.923, 6.067, 17.04], [5.74, 9.416, 21.115], [7.471, 1.706, 24.334], [9.231, 8.103, 24.766], [5.171, 9.835, 18.317], [7.721, 0.652, 18.46], [9.126, 7.474, 17.44], [8.27, 0.485, 16.609], [7.799, 8.529, 19.262], [5.857, 1.255, 20.217], [6.795, 6.642, 14.306], [9.342, 5.984, 15.617], [8.662, 3.271, 15.372], [0.019, 3.19, 13.424], [6.22, 8.285, 12.376], [7.034, 6.445, 12.451], [3.543, 2.529, 14.907], [3.496, 7.877, 16.982], [6.345, 9.337, 10.818], [1.726, 9.418, 16.477], [0.786, 6.442, 13.587], [9.17, 9.349, 21.159], [6.126, 6.403, 20.345], [0.315, 0.679, 19.655], [2.87, 5.461, 17.28], [1.344, 4.954, 15.64], [1.738, 2.751, 15.58], [8.203, 2.091, 13.001], [4.97, 9.011, 16.55]]}, "structure_after_r2SCAN": {"cell_angstrom": [10.5, 10.5, 30.0], "elements": "Si Si O O O Si O Si Si O O Si O O Si O O O O O O Si O O Si Si Si Si O O O Si O O O O Si O Si O O O O O Si O O O Si O O Si O Si O O Si O O O Si O Si O O O O O Si O Si O O O O Hf O Hf O Hf O O Hf O Hf Hf O O Hf O O O Hf O Hf O Hf O O O Hf O Hf O Hf Hf O Hf O O O O O O O O O O O O Hf O O O O Hf Hf O O Hf O O O Hf Hf Hf O Hf O O Hf O O O Dy Te O O O O O O O Te O O Te Dy O O O O Te O Te O Te", "tags": "01101100010001111011011010111101100111011111110010010011101000001100010021211111222212222112121221111122111221211121212122121212122221222111221111111111111111111111111", "positions_angstrom": [[5.265, 9.789, 6.29], [7.483, 5.822, 9.337], [3.17, 3.624, 17.194], [4.364, 3.748, 6.695], [10.258, 2.874, 10.914], [5.199, 3.387, 14.096], [2.082, 4.79, 7.345], [4.171, 7.804, 8.303], [0.012, 1.104, 7.017], [3.825, 8.301, 9.815], [4.382, 6.175, 8.022], [0.307, 8.926, 6.025], [2.952, 1.602, 7.5], [1.304, 1.149, 12.137], [9.994, 8.255, 11.29], [2.449, 3.367, 11.91], [7.254, 0.989, 16.079], [5.263, 8.869, 7.667], [4.598, 4.485, 13.041], [10.367, 9.565, 12.136], [6.665, 4.502, 8.815], [3.636, 4.451, 11.739], [1.841, 2.932, 9.223], [0.81, 10.486, 6.128], [1.279, 10.155, 12.758], [8.231, 9.89, 6.262], [1.405, 6.309, 11.93], [0.972, 6.309, 15.086], [5.872, 2.192, 13.221], [2.517, 9.376, 11.973], [0.596, 0.721, 8.515], [9.228, 3.374, 13.757], [2.942, 5.915, 11.619], [3.448, 6.298, 5.654], [4.139, 8.991, 5.364], [8.98, 7.39, 12.227], [3.419, 9.643, 10.68], [6.798, 2.718, 10.824], [2.056, 1.378, 8.833], [6.189, 4.128, 15.114], [9.28, 8.444, 9.839], [1.335, 7.626, 15.932], [8.541, 5.121, 10.422], [7.311, 0.312, 11.841], [9.977, 4.388, 10.382], [4.868, 10.194, 11.198], [1.498, 8.148, 5.234], [10.365, 4.466, 8.821], [0.967, 2.696, 12.036], [6.758, 9.815, 5.603], [2.825, 8.132, 7.445], [5.84, 3.441, 9.729], [8.307, 6.558, 8.114], [2.994, 7.885, 5.837], [6.635, 6.912, 10.128], [2.821, 0.359, 9.8], [7.075, 1.882, 12.194], [8.932, 0.849, 6.654], [0.903, 7.519, 10.989], [9.318, 9.075, 5.336], [3.603, 5.219, 6.915], [0.397, 2.699, 6.906], [4.455, 2.186, 7.301], [5.073, 0.924, 6.464], [4.565, 4.132, 10.455], [0.464, 5.123, 11.402], [5.297, 2.321, 8.7], [10.45, 8.149, 7.443], [1.056, 3.74, 8.015], [8.596, 4.833, 13.405], [9.045, 8.014, 8.273], [8.076, 9.159, 7.695], [3.29, 5.936, 24.568], [5.24, 5.397, 18.559], [10.285, 5.936, 24.564], [4.933, 9.62, 19.909], [3.393, 10.33, 18.646], [5.129, 6.085, 20.516], [9.398, 6.059, 19.127], [8.549, 10.739, 20.252], [10.278, 3.126, 24.624], [3.284, 0.685, 24.574], [1.536, 1.977, 24.202], [1.54, 0.724, 22.618], [7.563, 5.281, 18.808], [10.292, 9.815, 23.104], [10.29, 0.687, 24.575], [1.536, 3.45, 22.815], [5.037, 7.226, 24.2], [7.509, 3.526, 17.883], [8.908, 9.243, 16.23], [6.787, 8.376, 24.627], [9.087, 7.51, 20.546], [6.783, 0.685, 24.56], [6.693, 1.758, 17.942], [8.545, 0.718, 22.617], [3.288, 4.563, 23.096], [4.502, 10.135, 15.663], [3.351, 5.06, 20.955], [3.328, 2.177, 20.742], [2.876, 1.908, 18.616], [2.147, 1.372, 16.734], [10.283, 4.561, 23.098], [8.523, 5.972, 22.618], [1.54, 9.457, 19.838], [5.248, 2.506, 20.771], [1.438, 10.112, 14.331], [6.78, 4.565, 23.1], [3.29, 3.128, 24.624], [1.6, 3.504, 19.301], [3.287, 8.378, 24.626], [0.959, 9.155, 17.989], [3.239, 9.68, 21.042], [4.903, 2.347, 18.705], [8.542, 8.696, 22.815], [9.596, 1.87, 20.629], [6.782, 5.934, 24.578], [11.25, 7.399, 20.23], [5.025, 0.716, 22.612], [2.518, 6.099, 18.385], [6.788, 9.807, 23.097], [6.78, 3.126, 24.624], [4.565, 7.778, 19.79], [5.038, 8.692, 22.807], [10.585, 4.425, 21.065], [5.032, 1.976, 24.194], [1.525, 5.488, 20.148], [5.034, 3.44, 22.799], [6.301, 4.265, 20.786], [8.536, 7.225, 24.202], [1.54, 8.696, 22.805], [1.542, 5.973, 22.613], [8.53, 3.446, 22.805], [11.415, 2.421, 20.866], [1.54, 7.229, 24.196], [3.289, 9.814, 23.098], [5.042, 5.969, 22.616], [7.973, 5.136, 15.491], [7.647, 6.27, 17.134], [6.801, 9.675, 20.983], [8.533, 1.979, 24.196], [10.292, 8.376, 24.627], [5.978, 10.004, 18.087], [8.644, 0.857, 18.228], [9.924, 7.653, 17.358], [9.076, 0.564, 16.361], [8.752, 8.761, 19.157], [6.795, 1.451, 20.004], [7.287, 6.776, 14.433], [9.965, 5.983, 15.659], [9.001, 3.318, 15.346], [0.314, 3.23, 13.431], [6.443, 8.341, 12.476], [7.326, 6.506, 12.582], [3.911, 2.677, 14.82], [4.241, 7.866, 16.974], [6.54, 9.358, 10.91], [2.373, 9.594, 16.279], [1.098, 6.584, 13.479], [10.192, 9.622, 21.008], [7.123, 6.668, 20.317], [1.278, 0.923, 19.569], [3.879, 5.734, 17.182], [2.086, 5.155, 15.445], [2.228, 3.032, 15.638], [8.466, 2.227, 12.919], [5.718, 9.013, 16.429]]}, "notes_on_the_results": {"known_limit": "Where our DFT code holds a lanthanide's 4f shell in the core, it uses pslibrary's PAW files with an added f projector. That projector was set by agreement with VASP, so a repeat in VASP isn't wholly independent. "}, "run_times": ["melt and quench of 2 cells with the learned potential PET-MAD, 64 runs (167 atoms): 2,079 to 9,464 s each on 4 vCPUs (AMD EPYC, Intel Xeon).", "r²SCAN relaxation in our DFT code, 127 runs (167 atoms): 166 to 764 s each on 16 vCPUs (AMD EPYC, Intel Xeon).", "HSE06 single point in our DFT code, 4 runs (167 atoms): 463 to 773 s each on 16 vCPUs (AMD EPYC)."]}